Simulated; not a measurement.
{"formula": "Ag7Te", "space_group": "Fm-3m", "property": "electric field gradients and quadrupole couplings", "method": {"name": "r²SCAN", "program": "dft", "known_error": "In our tests on 74 crystals, 83 quadrupole couplings of various elements lay typically 10% from the measured ones, and within 25% four times in five, though small ones can be far off."}, "notes": ["The gradients are for atoms at rest. Vzz is the tensor's principal value of largest size. A site's number counts its element's sites in the structure's order.", "Spin–orbit coupling is left out, which can move the gradients at and beside Te. In our tests it moved some heavy elements' by next to nothing, and Bi's in Bi₂Se₃ by over half."], "structure": {"cell": {"a": 8.435}, "sites": [["Ag", "4a", 0, 0, 0], ["Ag", "24d", 0, 0.25, 0.25], ["Te", "4b", 0.5, 0.5, 0.5]], "relaxed_in": "r²SCAN", "starting_structure": "a calculated one from the Alexandria database"}, "values": {"sites": {"Ag1": {"Vzz_1e21_V_per_m2": 0.0}, "Ag2": {"Vzz_1e21_V_per_m2": -2.74, "asymmetry": 0.07, "Vzz_axis": "along ⟨100⟩"}, "Te": {"Vzz_1e21_V_per_m2": 0.0}}}, "ground_state": {"method": "r²SCAN", "program": "dft", "energy_above_hull_meV_per_atom": 116, "magnetic_order": "none"}, "notes_on_the_results": {"notes": ["At Ag2, a coarser mesh of k-points changes the gradient by 8%.", "By Löwdin's projections, Ag2's d orbitals hold 9.88 electrons, and dxy + dx²−y² − (dxz + dyz)/2 − dz² is −0.01, with z along the axis of Vzz. These counts move charge from anions to cations, so they compare only between sites with like neighbours, and to about 0.03 electron. A positive imbalance makes Vzz more positive, but uneven p orbitals, which aren't counted, often outweigh it."]}, "run_times": {"this_property": ["r²SCAN single point with electric field gradients, 2 runs (8 atoms): 12 s (11×11×11 k-mesh) and 19 s (14×14×14 k-mesh) on 4 vCPUs (AMD EPYC).", "r²SCAN single point (8 atoms, 9×9×9 k-mesh): 15 s on 4 vCPUs (Intel Xeon).", "Together these used 3.1 vCPU-minutes."]}}